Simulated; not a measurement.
{"formula": "VRhGe", "space_group": "P4/nmm", "property": "electric field gradients and quadrupole couplings", "method": {"name": "r²SCAN", "program": "dft", "known_error": "In our tests on 74 crystals, none a known magnet or with a U, 83 quadrupole couplings lay typically 10% from the measured ones, but small ones can be far off, and in four salts with nearly degenerate d orbitals Fe's Mössbauer splittings were mostly 1.6 to 3 times too large."}, "notes": ["The gradients are for atoms at rest. Vzz is the tensor's principal value of largest size. A coupling is the size of eQVzz/h, for the isotope's tabulated quadrupole moment Q (Stone, IAEA, INDC(NDS)-0833, 2021).", "The gradients are those of the magnetic state, whose order, uneven filling of the orbitals or slight distortion can give a site a gradient or an asymmetry that the structure's symmetry forbids. Where it makes a site's atoms differ, the largest is given. An NQR line leaves out the hyperfine field of that order, which would split it."], "caution": "Some of these results are doubtful; see the notes after them.", "values": {"sites": {"V": {"Vzz_1e21_V_per_m2": 0.53, "asymmetry": 0.0, "Vzz_axis": "along c", "isotope": "51V", "quadrupole_coupling_size_MHz": 0.668, "highest_NQR_line_MHz": 0.143}, "Rh": {"Vzz_1e21_V_per_m2": -4.11, "asymmetry": 0.0}, "Ge": {"Vzz_1e21_V_per_m2": -7.48, "asymmetry": 0.0, "isotope": "73Ge", "quadrupole_coupling_size_MHz": 35.5, "highest_NQR_line_MHz": 5.91}}}, "structure": {"origin_choice": 2, "cell": {"a": 3.585, "c": 6.613}, "sites": [["V", "2a", 0.75, 0.25, 0], ["Rh", "2c", 0.25, 0.25, 0.3441], ["Ge", "2c", 0.25, 0.25, 0.7105]], "relaxed_in": "r²SCAN", "starting_structure": "a calculated one from the Alexandria database"}, "ground_state": {"method": "r²SCAN", "program": "dft", "energy_above_hull_meV_per_atom": 36, "magnetic_order": "antiferromagnetic"}, "notes_on_the_results": {"notes": ["By Löwdin's projections, V's d orbitals hold 4.00 electrons, and dxy + dx²−y² − (dxz + dyz)/2 − dz² is +0.09, with z along the axis of Vzz. These counts move charge from anions to cations, so they compare only between sites with like neighbours, and to about 0.03 electron. A positive imbalance makes Vzz more positive, but uneven p orbitals, which aren't counted, often outweigh it.", "At Rh and Ge, a coarser mesh of k-points may change the gradient by up to a quarter, or by 0.04 × 10²¹ V/m² where it is small.", "The remaining notes are on the crystal's structure and ground state.", "The crystal lies 36 meV per atom above another structure of this formula, one built by analogy with a form of TaRhGe, in space group Pnma.", "Only some starts reach its moments, and DFT often gives such a metal moments that the real one lacks, so this one's may not be real."]}, "run_times": {"this_property": ["r²SCAN single point with electric field gradients, 2 runs (6 atoms, spin-polarised): 48 s (2,250 k-points) and 95 s (4,608 k-points) on 16 vCPUs (AMD EPYC).", "r²SCAN single point (6 atoms, 980 k-points, spin-polarised): 85 s on 4 vCPUs (AMD EPYC).", "Together these used 44 vCPU-minutes."]}}